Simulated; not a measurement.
{"formula": "Rb2NaTlP2", "space_group": "Ibam", "property": "band gap", "method": {"name": "HSE06, without phonons or spin–orbit coupling, but for the values that name the coupling", "program": "dft", "known_error": "In our tests on 150 semiconductors to which it gave 1 to 4 eV, HSE06 missed the measured gap by 0.3 eV on average, and was up to about 1 eV too narrow in ionic ones."}, "notes": ["The change that spin–orbit coupling makes to the gap is from HSE06 made self-consistent with it.", "Coordinates of k are in the reciprocal axes of the conventional cell."], "structure": {"cell": {"a": 6.708, "b": 15.465, "c": 6.791}, "sites": [["Rb", "8j", 0.2379, 0.1748, 0], ["Na", "4a", 0, 0, 0.25], ["Tl", "4b", 0.5, 0, 0.25], ["P", "8j", 0.2224, 0.4029, 0]], "relaxed_in": "r²SCAN+rVV10", "starting_structure": "a calculated one from the Alexandria database"}, "values": {"band_gap_eV": 1.3, "gap_type": "indirect", "valence_top_at": "zone-boundary point k = (0, 1, 0)", "conduction_bottom_at": "Γ", "least_direct_gap_eV": 1.37, "least_direct_gap_at": "Γ", "band_gap_with_spin_orbit_eV": 1.29, "least_direct_gap_with_spin_orbit_eV": 1.36}, "ground_state": {"method": "r²SCAN+rVV10", "program": "dft", "energy_above_hull_meV_per_atom": 15, "band_gap_eV": 0.97, "band_gap_with_spin_orbit_eV": 0.97, "magnetic_order": "none"}, "run_times": {"this_property": ["HSE06 single point with band energies (12 atoms, 48 k-points, bands at 5 k-points): 26 s on 16 vCPUs (Intel Xeon).", "HSE06 single point (12 atoms, 16 k-points): 19 s on 16 vCPUs (Intel Xeon).", "HSE06+SOC single point (12 atoms, 16 k-points): 64 s on 16 vCPUs (Intel Xeon).", "Together these used 29 vCPU-minutes."]}}